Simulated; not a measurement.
{"formula": "Sc3Ni2Zn9", "space_group": "Immm", "property": "orbital make-up of the electronic states", "method": {"name": "r²SCAN, with Löwdin's projections of the states", "program": "our DFT code", "known_error": "In our tests on 61 crystals, our DFT code and VASP agreed within 0.05 eV on a centre and 1 point on a share nine times in ten, but another choice of orbitals often changes a share by 10 to 60% of itself, and typically moves a centre by 0.1 eV, or by 0.3 for an early metal's d and 0.7 for a metal's p."}, "notes": ["Our DFT code projects the states on free atoms' orbitals, made orthogonal by Löwdin's method, and our own script averages over energy, so counts and shares are approximate.", "A shell's centre is the mean energy of the middle 80% of its filled states, over all its element's atoms, and its marks are the means around their 10% and 90% points. Its count includes its share of the bonds, so a formally empty shell has one too.", "In our tests against measurement (in arXiv:1505.05245 and arXiv:2007.11150), r²SCAN put the d states of Zn and Cd 1.6 to 3.2 eV too high.", "Energies are from the Fermi level, and states are counted down to −12 eV, or −17 for Sc 3d and Zn 3d. A shell may have gaps between its marks, so its centre is a mean and needn't be a level. Weight in a distant band can pull a mark far out, and the centre too.", "Densities of states are of both spins, and are converged to about 5%, except beside narrow peaks and in dips. Those at the Fermi level are averaged over about 0.1 eV, so beside a steep edge they take in its tail.", "The rest of the states lies in shells that aren't named, such as most elements' outer s, or in no orbital, as between the atoms. Most metals' empty p shells aren't projected on, so their neighbours' counts and shares take in part of that weight.", "The d shell of Sc is wide enough to take in part of the neighbours' states, so its weight in the filled states and at the Fermi level can be too high."], "structure": {"cell": {"a": 4.198, "b": 9.111, "c": 11.178}, "sites": [["Sc", "2a", 0, 0, 0], ["Sc", "4i", 0, 0, 0.2977], ["Ni", "4h", 0, 0.153, 0.5], ["Zn", "2d", 0.5, 0, 0.5], ["Zn", "8l", 0, 0.2774, 0.1313], ["Zn", "8l", 0, 0.3644, 0.3582]], "relaxed_in": "r²SCAN", "starting_structure": "a calculated one from the Alexandria database"}, "values": {"filled_shells": {"Sc 3d": {"electrons_per_atom": 2.2, "centre_eV": -1.78, "lower_mark_eV": -5.6, "upper_mark_eV": -0.2}, "Ni 3d": {"electrons_per_atom": 9.0, "centre_eV": -1.86, "lower_mark_eV": -3.0, "upper_mark_eV": -0.9}, "Zn 3d": {"electrons_per_atom": 10.0, "centre_eV": -7.45, "lower_mark_eV": -8.0, "upper_mark_eV": -6.9}}, "states_at_the_fermi_level_per_eV_per_atom": 0.64, "mean_states_per_eV_per_atom_in_ranges_from_the_fermi_level": {"−1.5 to 0 eV": 0.63, "−0.3 to 0 eV": 0.62, "0 to 0.3 eV": 0.56, "0 to 1.5 eV": 0.49}, "shares_at_the_fermi_level_percent": {"Sc 3d": 45, "Ni 3d": 15, "Zn 3d": 1, "the rest": 39}, "states_at_the_fermi_level_per_eV_per_atom_of_its_element": {"Sc 3d": 1.35, "Ni 3d": 0.67, "Zn 3d": 0.014}}, "ground_state": {"method": "r²SCAN", "program": "our DFT code", "energy_above_hull_meV_per_atom": 34, "magnetic_order": "none"}, "notes_on_the_results": {"notes": ["Within 1.5 eV of the Fermi level the density of states, per eV and atom and averaged over about 0.1 eV, is highest (1.01) at the lower end of that range. Within 1.5 eV of the Fermi level it is lowest (0.39) at +0.80 eV."]}, "run_times": {"this_property": ["Our DFT code, r²SCAN single point with density of states (14 atoms, 9×9×9 k-mesh, 17×17×17 k-mesh for the density of states): 1.9 min on 16 vCPUs (AMD EPYC)."]}}